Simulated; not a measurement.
{"formula": "Ba2SrMoO6", "space_group": "I4/m", "property": "dielectric response", "method": {"name": "r²SCAN perturbation theory, at 0 K", "program": "dft", "known_error": "In our tests against measurements, in r²SCAN, electronic permittivities under 5, in transition metals' compounds, were typically 10% off (4 crystals), and static ones from 20 to 40 were 16% off (20, mostly measured at room temperature)."}, "notes": ["The indices and the reflectance, at normal incidence, hold well below the gap and above the vibrations, and the polarisability is by Clausius and Mossotti's relation. A single permittivity is a mean over directions, and the single index and the reflectance follow from the mean electronic permittivity. The principal indices are listed lowest first, and the birefringence is their spread.", "Tensors have x along a and y in the plane of a and b, and a Born tensor is that of the atom at its site's listed position, with a row for each direction of the field. An element's sites are numbered in the structure's order.", "The listed frequencies are harmonic, at Γ and transverse, with each degenerate set given once, and a negative one is imaginary. Stability away from Γ wasn't calculated.", "The remaining notes are on the crystal's structure and ground state.", "The gap in r²SCAN is typically 20 to 30% too narrow, by our tests."], "caution": "Some of these results are doubtful; see the notes after them.", "structure": {"cell": {"a": 6.016, "c": 8.695}, "sites": [["Ba", "4d", 0, 0.5, 0.25], ["Sr", "2a", 0, 0, 0], ["Mo", "2b", 0, 0, 0.5], ["O", "4e", 0, 0, 0.2779], ["O", "8h", 0.2266, 0.3344, 0]], "relaxed_in": "r²SCAN", "starting_structure": "a calculated one from the Open Quantum Materials Database"}, "values": {"static_permittivity": 30.8, "electronic_permittivity": 4.37, "ionic_permittivity": 26.4, "refractive_index": 2.09, "principal_refractive_indices": [2.083, 2.083, 2.102], "birefringence": 0.019, "reflectance_below_the_gap": 0.124, "electronic_polarisability_Å3_per_formula_unit": 19.9, "static_permittivity_tensor": [[34.3, 0, 0], [0, 34.3, 0], [0, 0, 23.8]], "electronic_permittivity_tensor": [[4.34, 0, 0], [0, 4.34, 0], [0, 0, 4.42]], "born_charges_e": [{"site": "Ba", "mean": 2.74, "tensor": [[2.62, -0.09, 0], [0.09, 2.62, 0], [0, 0, 2.97]]}, {"site": "Sr", "mean": 3.2, "tensor": [[3.16, 0.29, 0], [-0.29, 3.16, 0], [0, 0, 3.29]]}, {"site": "Mo", "mean": 7.24, "tensor": [[7.3, 0.2, 0], [-0.2, 7.3, 0], [0, 0, 7.11]]}, {"site": "O1", "mean": -2.63, "tensor": [[-1.77, -0.05, 0], [0.05, -1.77, 0], [0, 0, -4.34]]}, {"site": "O2", "mean": -2.66, "tensor": [[-3.65, -1.23, 0], [-1.12, -2.42, 0], [0, 0, -1.92]]}], "infrared_active_frequencies_cm-1": [92, 126, 157, 191, 208, 315, 318, 530, 544], "permittivity_that_each_adds": [12.6, 2.05, 2.85, 2.61, 1.09, 1.19, 2.1, 1.35, 0.59], "other_optical_frequencies_cm-1": [-24, 104, 106, 189, 225, 396, 412, 540, 544, 785], "highest_polar_longitudinal_frequency_cm-1": 702}, "ground_state": {"method": "r²SCAN", "program": "dft", "energy_above_hull_meV_per_atom": 0, "magnetic_order": "none"}, "notes_on_the_results": {"notes": ["Of the 26.4 that the ions add to the mean permittivity, 12.6 comes from the vibration at 92 cm⁻¹ (kinetic energy 44% Ba, 38% O and 14% Mo), 2.85 from that at 157 cm⁻¹ (48% O and 47% Sr) and 2.61 from that at 191 cm⁻¹ (64% Sr and 33% O).", "The lowest optical vibration's kinetic energy is 81% O and 19% Ba, and the highest one's 100% O.", "The lowest frequency is too near zero to tell whether the crystal would distort, since for such a vibration a real one under 29 cm⁻¹ can't be told from an imaginary one.", "By site, the lowest vibration's kinetic energy is 46% O1, 35% O2 and 19% Ba.", "The structure's symmetry forbids piezoelectricity."]}, "run_times": {"this_property": ["r²SCAN DFPT Γ-point phonons, permittivity and Born charges with their ground state (10 atoms, 5×5×5 k-mesh, further k-points of its own for the field's response): 38 s on 16 vCPUs (Intel Xeon)."]}}